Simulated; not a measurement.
{"formula": "NaMn(SO4)2", "space_group": "C2/m", "property": "effective masses", "method": {"name": "r²SCAN+U without spin–orbit coupling or phonons, as the bare bands' conductivity masses, averaged over each edge's carriers at 300 K", "program": "The DFT code and BoltzTraP2 26.3.1"}, "notes": ["A carrier's mass is the harmonic mean over directions.", "The distance to the next band is the least at one k-point, among the states within 0.1 eV of the edge.", "The masses are averaged over magnetic domains.", "The moments are held in their order, which a real crystal may have lost at 300 K. Another order, even of nearly the same energy, can halve or double a heavy mass.", "Values are capped at 50 mₑ. A heavier mass is only rough, and the interpolation's noise can make it far too light.", "These masses can depend strongly on the U, and with the same U two codes differed by a quarter in one of our tests. Real carriers in such a crystal may hop as small polarons, which are left out.", "The remaining notes are on the crystal's structure and ground state.", "In our tests on oxides, the gap in r²SCAN with a U missed measured ones by 0.5 eV on average, and was about as often too wide as too narrow.", "r²SCAN+U can choose the wrong magnetic order, or give one to a crystal that really has none."], "caution": "Some of these results are doubtful; see the notes after them.", "structure": {"cell": {"a": 7.802, "b": 5.271, "c": 7.117, "beta": 93.98}, "sites": [["Na", "2a", 0, 0, 0], ["Mn", "2c", 0, 0, 0.5], ["S", "4i", 0.3638, 0, 0.7257], ["O", "4i", 0.2391, 0, 0.5541], ["O", "4i", 0.2819, 0, 0.9006], ["O", "8j", 0.0273, 0.2702, 0.2897]], "relaxed_in": "r²SCAN+U (U = 1.7 eV on Mn)", "starting_structure": "a calculated one, made by putting other elements into a structure from the Materials Project or the Crystallography Open Database and relaxing it with the learned potential PET-OMat"}, "values": {"electron_mass_mₑ": 14, "electron_masses_by_direction_mₑ": {"along a": 7.2, "along b": 14, "normal to the ab plane": "over 50"}, "electron_density_of_states_mass_mₑ": 15, "effective_density_of_conduction_states_at_300_K_per_cm3": 1.5e+21, "distance_to_the_next_conduction_band_of_its_spin_eV": 2.24, "hole_mass_mₑ": 9.9, "hole_masses_by_direction_mₑ": {"at 8° from [10−1]": 5.4, "along b": 13, "at 3° from [101]": 22}, "hole_density_of_states_mass_mₑ": 8.2, "effective_density_of_valence_states_at_300_K_per_cm3": 5.9e+20, "distance_to_the_next_valence_band_of_its_spin_eV": 0.31}, "ground_state": {"method": "r²SCAN+U", "program": "dft", "energy_above_hull_meV_per_atom": 0, "magnetic_order": "antiferromagnetic"}, "notes_on_the_results": {"notes": ["Electrons: 7.19 mₑ along a, 13.5 along b and 720 normal to the ab plane, with a harmonic mean of 14.0. Their density-of-states mass, with all bands and valleys, is 15.2 mₑ. At the edge's own wavevector, the next band of its spin lies 2.39 eV higher. Among the states within 0.1 eV of the edge, that vertical distance falls to about 2.24 eV.", "The gap of these bands, 1.29 eV, is well under HSE06's, 2.76, but HSE06 can overstate the gaps of such compounds, so either may be the nearer.", "The magnetic cell is twice as large as the crystal's primitive cell. That folds the bands, so the next band can be the same one, brought from another wavevector."], "on_the_method": {"known_error": "We have no test on magnets or on bands as narrow as its electrons' and holes', whose masses depend strongly on the functional and the U, and whose real carriers often hop as small polarons."}}, "run_times": {"this_property": ["r²SCAN+U single point with band energies, 5 runs (24 atoms, 144 k-points, spin-polarised): from 31 s (bands at 1 k-point) to 93 s (bands at 320 k-points) on 16 vCPUs (AMD EPYC), summing to 4.6 min.", "BoltzTraP2, band interpolation and Boltzmann transport (24 atoms, 6 bands, 377 irreducible k-points): 4 s on 4 vCPUs (Intel Xeon).", "Together these used 74 vCPU-minutes."]}}